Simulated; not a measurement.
{"formula": "Zr6CuAl2", "space_group": "P-62m", "property": "plasma frequency and Fermi velocity", "method": {"name": "r²SCAN", "program": "The DFT code and BoltzTraP2 26.3.1", "known_error": "In our tests on 28 metals, its plasma frequencies missed the measured ones by 13% in the median and were mostly too high, most of all in the magnets Fe and FeSn, at 1.7 and 2.6 times the measured."}, "notes": ["BoltzTraP2 interpolated the bands from 660 irreducible k-points. The sums over the Fermi surface are at 300 K, without spin–orbit coupling. The plasma frequency is Drude's, unscreened. All electrons are taken to have one mean free path λ, which isn't calculated. Correlations that make electrons heavier are left out."], "structure": {"cell": {"a": 7.931, "c": 3.399}, "sites": [["Zr", "3f", 0.4006, 0, 0], ["Zr", "3g", 0.739, 0, 0.5], ["Cu", "1a", 0, 0, 0], ["Al", "2d", "1/3", "2/3", 0.5]], "relaxed_in": "r²SCAN", "starting_structure": "a calculated one from the Alexandria database"}, "values": {"plasma_frequency_eV": 3.89, "rms_fermi_velocity_1e5_m_per_s": 3.54, "resistivity_times_mean_free_path_1e-16_ohm_m2": 12.1, "lowest_plasma_frequency_eV": 2.4, "highest_plasma_frequency_eV": 5.83, "resistivity_times_mean_free_path_along_best_axis_1e-16_ohm_m2": 5.83, "resistivity_times_mean_free_path_along_worst_axis_1e-16_ohm_m2": 26.1}, "ground_state": {"method": "r²SCAN", "program": "dft", "energy_above_hull_meV_per_atom": 33, "magnetic_order": "none"}, "notes_on_the_results": {"notes": ["The plasma frequency is 2.40 eV in the ab plane and 5.83 along c, with a root mean square of 3.89. On their own k-mesh, these sums have 0.95 states per eV and atom at the Fermi level.", "The resistivity times λ is 26.1 × 10⁻¹⁶ Ω m² in the ab plane and 5.83 along c, with a harmonic mean of 12.1."]}, "run_times": {"this_property": ["r²SCAN single point with band energies (9 atoms, 300 k-points, bands at 56 k-points): 24 s on 4 vCPUs (AMD EPYC).", "r²SCAN single point with band energies, 6 runs (9 atoms, 300 k-points): from 9 s (bands at 120 k-points) to 18 s (bands at 660 k-points) on 16 vCPUs (AMD EPYC), summing to 88 s.", "BoltzTraP2, band interpolation and Boltzmann transport, 4 runs (9 atoms, 10 bands): from 5 s (56 irreducible k-points) to 6 s (660 irreducible k-points) on 4 vCPUs (AMD EPYC), summing to 22 s.", "Together these used 27 vCPU-minutes."]}}